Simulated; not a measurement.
{"formula": "Ca5UN4", "space_group": "C2/m", "property": "relaxed structure and formation energy", "method": {"name": "r²SCAN", "program": "dft", "known_error": "On compounds of Pa to Cm in our tests, with or without rVV10, it missed over 50 measured formation enthalpies by 0.07 to 0.08 eV per atom and 147 volumes by 2.2% on average. Its competing phases and elements may have used any of our builds. Put on one zero, their energies agreed within 0.13 meV per atom in nine of ten, but about one magnetic run in fifty ended in another state."}, "notes": ["A learned potential took the relaxation's first steps, and DFT finished it. No distortion of lower symmetry was looked for, except any that an order of spins or orbitals brings, so the crystal may be unstable against one.", "The values with spin–orbit coupling rest on a further run, with no atom moved and the spins started along c. All the others leave it out. With Pa to Cm we haven't tested the coupling's effect on the formation energy against measurement, and it can differ much between functionals and between programs.", "The hull is built from a list of measured and predicted phases of these elements, in the same method. Most of those were relaxed by a learned potential and then loosely by DFT, which in a few left the potential's cell as it was.", "In our tests the cohesive energies of Th to Cm missed by up to 1 eV per atom.", "A label such as Ca1 counts that element's sites, in the structure's order.", "The formation energy is relative to fcc Ca, α-U and N₂ molecules.", "Our list of phases has no other structure of this formula, so none was compared.", "A partly filled 5f shell has several states in r²SCAN, and a calculation can end in one that is up to 0.1 eV per atom above the lowest, with another gap and another ranking of the magnetic orders. In our tests against measurement, r²SCAN bound U₂N₃ too strongly, by 0.12 to 0.15 eV per atom, though it had UN's formation energy right.", "The moments on uranium are the spins alone, without the orbital moment, which opposes the spin and is usually as large or larger. The real moments on uranium, and their order, may be quite different, or they may vanish.", "Uranium has no stable isotope, so this crystal is radioactive.", "r²SCAN can choose the wrong magnetic order, or give one to a crystal that really has none."], "caution": "Some of these results are doubtful; see the notes after them.", "values": {"formation_energy_eV_per_atom": -1.183, "energy_above_hull_meV_per_atom": 37, "cohesive_energy_eV_per_atom": 4.69, "band_gap_eV": 0.64, "gap_is_direct": false, "least_direct_gap_eV": 0.67, "density_g_per_cm3": 4.3, "volume_Å3_per_atom": 19.1, "magnetic_order": "antiferromagnetic", "kind_of_order_is_decided_in_this_method": true, "net_moment_μB_per_formula_unit": 0.0, "formation_energy_with_spin_orbit_eV_per_atom": -1.197, "band_gap_with_spin_orbit_eV": 0.63, "dimensions_of_bonding": 3, "is_polar": false, "nearest_neighbours_Å": {"U–N": 2.24, "Ca–N": 2.41}, "neighbours": {"Ca1": "4 N at 2.71 Å [CaN₄ square, angles 82 to 98°]", "Ca2": "4 N (2 at 2.41, 1 at 2.48 and 1 at 2.74 Å) [CaN₄, with angles of 84, 95, 96 and 180°]", "Ca3": "3 N (1 at 2.42 and 2 at 2.43 Å) [CaN₃, with angles of 84 and 94°]", "U": "6 N (2 at 2.24 and 4 at 2.37 Å) [UN₆ octahedron, angles 83 to 97°]", "N1": "1 U at 2.24 Å and 5 Ca (2 at 2.41, 2 at 2.43 and 1 at 2.74 Å)", "N2": "2 U at 2.37 Å and 4 Ca (1 at 2.42, 1 at 2.48 and 2 at 2.71 Å)"}, "shortest_distances_of_other_pairs_Å": {"Ca–Ca": 3.26, "Ca–U": 3.42, "U–U": 3.56}, "lowest_mixture_of_other_formulas": [{"formula": "Ca2UN3", "space_group": "Fddd", "share_of_atoms": 0.6, "formation_energy_eV_per_atom": -1.584, "structure_is_by_analogy": true}, {"formula": "Ca2N", "space_group": "R-3m", "share_of_atoms": 0.3, "formation_energy_eV_per_atom": -0.897, "structure_is_from": "the Materials Project"}, {"formula": "Ca", "share_of_atoms": 0.1}], "energy_above_that_mixture_meV_per_atom": 37}, "structure": {"cell": {"a": 15.274, "b": 3.559, "c": 7.201, "beta": 102.68}, "sites": [["Ca", "2a", 0, 0, 0], ["Ca", "4i", 0.3339, 0, 0.6467], ["Ca", "4i", 0.3379, 0, 0.196], ["U", "2c", 0, 0, 0.5], ["N", "4i", 0.1502, 0, 0.5697], ["N", "4i", 0.5, 0, 0.283]], "relaxed_in": "r²SCAN", "before_relaxation": {"source": "a calculated one from the Alexandria database", "space_group": "C2/m", "cell": {"a": 15.419, "b": 3.571, "c": 7.223, "beta": 102.93}, "sites": [["Ca", "2a", 0, 0, 0], ["Ca", "4i", 0.3354, 0, 0.6479], ["Ca", "4i", 0.3379, 0, 0.1926], ["U", "2c", 0, 0, 0.5], ["N", "4i", 0.1469, 0, 0.569], ["N", "4i", 0.4997, 0, 0.2916]]}}, "notes_on_the_results": {"notes": ["Through its 4 N, Ca1 shares edges with 2 Ca and 2 U, and corners with 8 Ca (Ca–N–Ca 89°) and 4 U. Through its 4 N, Ca2 shares edges with 3 Ca and 2 U, and corners with 9 Ca (Ca–N–Ca 87 to 177°) and 1 U. Through its 3 N, Ca3 shares edges with 1 Ca and 2 U, and corners with 9 Ca (Ca–N–Ca 87 to 177°). Through its 6 N, U shares edges with 10 Ca and 2 U, and corners with 6 Ca.", "The relaxed crystal is itself among the listed phases, one from Alexandria.", "In its magnetic order, a distortion shifts atoms by up to 0.02 Å, which is averaged out in the structure that is given.", "Its gap is called direct or indirect in the zone of the magnetic cell, which is 4 times as large as the crystal's primitive cell and folds its bands. r²SCAN puts the filled 5f levels of uranium too high and the empty ones too low, so the real gap may be much wider than r²SCAN's.", "Spin–orbit coupling changes the gap by at most a third, and on average narrows the direct gaps by under a third of the least one, so the bands are taken not to be inverted by it. Its band edges weren't searched for again with spin–orbit coupling, so its gap with that may be too wide."]}, "run_times": {"relaxation_and_ground_state": ["The learned potential PET-OMat, first guess at the structure, which DFT may not use (10 atoms): 11 s on 4 vCPUs (AMD EPYC).", "r²SCAN single point, 2 runs (10 atoms): 21 s (200 k-points, light settings) and 25 s (60 k-points, spin-polarised) on 4 vCPUs (Intel Xeon).", "r²SCAN single point, 15 runs (spin-polarised): from 9 s (10 atoms, 200 k-points, light settings) to 3.6 min (10 atoms, 540 k-points) on 16 vCPUs, summing to 18 min.", "r²SCAN relaxation, 3 runs (spin-polarised): from 2.5 min (10 atoms, 240 k-points, 8 steps) to 9.6 min (40 atoms, 30 k-points, 8 steps) on 16 vCPUs (Intel Xeon), summing to 18 min.", "r²SCAN single point with band energies, 3 runs (40 atoms, spin-polarised): from 2.0 min (60 k-points, bands at 59 k-points) to 8.2 min (60 k-points, bands at 132 k-points) on 16 vCPUs, summing to 12 min.", "r²SCAN+SOC single point with band energies (40 atoms, 18 k-points, bands at 13 k-points): 4.2 min on 16 vCPUs (Intel Xeon).", "Together these used 14 vCPU-hours."]}}